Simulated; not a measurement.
{"formula": "ZnSnAs2", "space_group": "I-42d", "property": "an insulator's quasiparticle gap, as photoemission measures it", "method": {"name": "G₀W₀, starting from the crystal as relaxed in r²SCAN+rVV10", "program": "dft", "settings": {"start": "r²SCAN"}, "as_run": ["G₀W₀ from r²SCAN, by the DFT code, on the structure that r²SCAN+rVV10 relaxed in the DFT code, with the screening's full dependence on frequency and without spin–orbit coupling or phonons."], "by_quantity": ["band gap, least direct gap: G₀W₀ from r²SCAN"], "in_general": "One step of many-body perturbation theory corrects a starting functional's band edges for screened exchange and correlation. Excitons, phonons and spin–orbit coupling, which usually lower absorption edges, are left out. Started from r²SCAN it averaged 0.1 eV above 24 simple solids' measured gaps, and started from HSE06 0.3, scattering by 0.2. From r²SCAN, shallow filled d levels left gaps too narrow, by 1.4 eV in CuCl and 0.5 in ZnO, probably partly because our basis is incomplete. The DFT code calculates the quasiparticle levels. Our own scripts extrapolate them in plane waves and k-points, interpolate the corrections onto the crystal's denser bands, and for heavy atoms may estimate spin–orbit coupling from its effect in r²SCAN."}, "notes": ["G₀W₀ from r²SCAN, by the DFT code, on the structure that r²SCAN+rVV10 relaxed in the DFT code, with the screening's full dependence on frequency and without spin–orbit coupling or phonons."], "values": {"band_gap_by_G₀W₀_from_r²SCAN_in_eV": 0.68, "least_direct_gap_by_G₀W₀_from_r²SCAN_in_eV": 0.68, "excess_of_the_least_direct_gap_over_the_band_gap_by_G₀W₀_from_r²SCAN_in_eV": 0}, "structure": {"cell": {"a": 5.84, "c": 11.715}, "sites": [["Zn", "4a", 0, 0, 0], ["Sn", "4b", 0, 0, 0.5], ["As", "8d", 0.2262, 0.25, 0.125]], "relaxed_in": "r²SCAN+rVV10", "starting_structure": "a measured one from the Crystallography Open Database"}, "notes_on_the_results": {"notes": ["Band gap by G₀W₀: 0.68 eV, direct, at Γ.", "In r²SCAN without rVV10, G₀W₀'s two edge states lie 0.39 eV apart. With bare exact exchange in place of r²SCAN's exchange and correlation they would lie 5.3 eV apart, so screening takes back 4.6 eV. The quasiparticles' weights Z are 0.74 at the top and 0.75 at the bottom.", "Convergence: 75 k-points, with the screening and the empty bands cut off at 100 eV, give an unconverged 0.75 eV. Extrapolating the mesh, from 32 and 75 points, changes that by +0.03 eV. Extrapolating the basis, by runs with harder PAW files and cutoffs of up to 260 eV on a coarser mesh, and by a remainder that is fitted to higher cutoffs in small cells, changes it by −0.10 eV. The numerical error is about ±0.06 eV, mostly from the basis.", "Spin–orbit coupling narrows r²SCAN's gap by 0.10 eV, and with its effect on each edge G₀W₀ would give about 0.58 eV."], "on_the_method": {"caveats": ["The numerical error is about ±0.06 eV, mostly from the basis."], "uncertainty_of_the_calculation": {"band gap": "0.06 eV"}}}, "run_times": {"this_calculation": ["G₀W₀@r²SCAN quasiparticle energies with their ground state, 4 runs (8 atoms): from 40 s (4 k-points, 510 bands, 100 eV screening cutoff) to 4.9 min (32 k-points, 510 bands, 100 eV screening cutoff) on 4 vCPUs (Intel Xeon), summing to 10 min.", "G₀W₀@r²SCAN quasiparticle energies with their ground state, 2 runs (8 atoms): 6.5 min (75 k-points, 510 bands, 100 eV screening cutoff) and 11 min (4 k-points, 1,974 bands, 260 eV screening cutoff) on 16 vCPUs (Intel Xeon).", "r²SCAN+rVV10 single point with band energies, 2 runs (8 atoms, 147 k-points): 14 s (bands at 1 k-point) and 17 s (bands at 11 k-points) on 4 vCPUs (Intel Xeon).", "r²SCAN single point, 2 runs (8 atoms): 10 s (75 k-points) and 15 s (200 k-points) on 4 vCPUs (Intel Xeon).", "r²SCAN single point with band energies, 5 runs (8 atoms): from 8 s (147 k-points, bands at 1 k-point) to 28 s (147 k-points, bands at 70 k-points) on 4 vCPUs (Intel Xeon), summing to 67 s.", "r²SCAN+SOC single point with band energies (8 atoms, 75 k-points, with a search for the band edges over many further k-points): 2.2 min on 16 vCPUs (Intel Xeon).", "r²SCAN+SOC single point with band energies (8 atoms, 75 k-points, bands at 6 k-points): 47 s on 4 vCPUs (Intel Xeon).", "Together these used 6.2 vCPU-hours."]}}